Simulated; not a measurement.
{"formula": "WS2", "space_group": "R3m", "property": "pair of antisites", "of": {"defect": "S and W on each other's sites", "charge": 0}, "method": {"name": "r²SCAN+rVV10 supercell, relaxed in a fixed cell", "program": "dft", "known_error": "It wasn't checked against measurement; in seven tests a larger cell changed it by up to 0.34 eV, and may change it by more where the two atoms aren't neighbours or leave their sites."}, "notes": ["Two nearby atoms of unlike elements, from among S and W, were exchanged in a supercell of 75 atoms that repeats every 11.1 Å, and all atoms were relaxed in the fixed cell.", "Only the neutral defect was calculated, though in a crystal with a gap a charged one may cost less.", "An element's sites are numbered in the order in which the structure lists them.", "The values leave out spin–orbit coupling.", "The remaining notes are on the crystal's structure and ground state.", "The gap in r²SCAN+rVV10 is typically 20 to 30% too narrow, by our tests.", "With spin–orbit coupling a gap in r²SCAN+rVV10 is usually too narrow, so it needn't be nearer the real one than the gap without."], "values": {"energy_to_exchange_two_nearby_atoms_eV": 9.69}, "structure": {"cell": {"a": 3.172, "c": 18.713}, "sites": [["W", "3a", 0, 0, 0], ["S", "3a", 0, 0, 0.2499], ["S", "3a", 0, 0, 0.4168]], "relaxed_in": "r²SCAN+rVV10", "starting_structure": "a measured one from the Crystallography Open Database"}, "ground_state": {"method": "r²SCAN+rVV10", "program": "dft", "energy_above_hull_meV_per_atom": 0, "magnetic_order": "none"}, "notes_on_the_results": {"notes": ["The cheapest pair is S1–W (2.41 Å), whose exchange takes 9.69 eV.", "The mean distance to the atoms that were nearest to each site goes from 2.41 to 2.68 Å with W on S1's site and from 2.41 to 2.59 Å with S on W's site. The distances that shorten by 0.4 Å or more, to under 3.6 Å, are 2 S–W from 3.17 to 2.40 Å, 1 S–W from 3.17 to 2.49 Å, 1 W–W from 3.98 to 3.34 Å, 1 S–W from 3.61 to 2.91 Å and 2 S–S from 3.98 to 3.34 Å. Besides, 1 S and 1 W move by 0.7 to 0.9 Å.", "The crystal's gap in r²SCAN+rVV10 is 1.16 eV, and the swap leaves 4.0 empty states in it, about 0.7 eV above the valence band.", "A learned potential (PET-OMat) gave DFT its first guesses. It also pushed the atoms around this pair to look for other minima, and the lowest that it reached in that way led DFT to the form that counts. Also relaxed: S2–W (2.41 Å) from a pushed guess, 0.15 eV higher; S2–W (2.41 Å) from its first guess, 0.43 eV higher; S1–W (2.41 Å) from its first guess, 0.64 eV higher."]}, "run_times": {"this_property": ["The learned potential PET-OMat, relaxations of a supercell with an antisite pair (75 atoms, 2 defect positions): 41 s on 16 vCPUs (Intel Xeon).", "r²SCAN+rVV10 relaxation in a fixed cell, 7 runs (75 atoms, 4 k-points): from 3.2 min (4 steps) to 6.7 min (spin-polarised, 9 steps) on 16 vCPUs, summing to 31 min.", "r²SCAN+rVV10 relaxation in a fixed cell (75 atoms, 4 k-points, spin-polarised, 8 steps): 31 min on 32 vCPUs (AMD EPYC).", "r²SCAN+rVV10 single point, 7 runs (75 atoms): from 54 s (4 k-points, spin-polarised) to 2.4 min (3×3×3 k-mesh) on 16 vCPUs (AMD EPYC), summing to 12 min.", "r²SCAN+rVV10 single point, 2 runs (3 atoms): 2 s (100 k-points) and 3 s (675 k-points) on 4 vCPUs (AMD EPYC).", "r²SCAN+rVV10 relaxation in a fixed cell, with its SCF unconverged (75 atoms, 4 k-points, spin-polarised, 5 steps): 14 min on 16 vCPUs (AMD EPYC).", "Together these used 32 vCPU-hours.", "Its runs, timed or not, include those on the perfect crystal."]}}